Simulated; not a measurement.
{"formula": "Ca2Ni2RhGe2", "space_group": "Pmma", "property": "Bader charges", "method": {"name": "r²SCAN, with Bader's analysis of the density", "program": "our DFT code", "known_error": "In our tests on over 100 crystals, our DFT code's and VASP's mean charges of an element differed by 0.01 e in the median, and by about 0.3 e at most, in perchlorates, where our DFT code's match a calculation with all the electrons."}, "notes": ["Sites are numbered by element in the order of the structure's list, and are given only where an element's atoms differ by 0.05 e or more.", "A Bader charge is not an oxidation state: in a salt it's usually smaller, and in an alloy it also counts how the atoms share the space.", "Our own script averages the atoms' charges, and gives any maximum of the density on a bond between two like atoms of a non-metal or metalloid to those atoms.", "Electrons between the atoms, as in an electride, count as an atom's unless the density has a maximum there."], "structure": {"cell": {"a": 9.136, "b": 4.056, "c": 6.954}, "sites": [["Ca", "2a", 0, 0, 0], ["Ca", "2f", 0.25, 0.5, 0.3374], ["Ni", "4j", 0.0676, 0.5, 0.6562], ["Rh", "2e", 0.25, 0, 0.6855], ["Ge", "2c", 0, 0, 0.5], ["Ge", "2f", 0.25, 0.5, 0.899]], "relaxed_in": "r²SCAN", "starting_structure": "a calculated one, made by putting other elements into a structure from the Materials Project or the Crystallography Open Database and relaxing it with the learned potential PET-OMat"}, "values": {"mean_charges_e": {"Ca": 1.37, "Ni": -0.41, "Rh": -0.72, "Ge": -0.6}, "charges_of_unlike_sites_e": {"Ca1": 1.39, "Ca2": 1.34, "Ge1": -0.39, "Ge2": -0.81}, "mean_basin_volumes_Å3": {"Ca": 14.5, "Ni": 15.8, "Rh": 19.7, "Ge": 24.3}}, "ground_state": {"method": "r²SCAN", "program": "our DFT code", "energy_above_hull_meV_per_atom": 39, "magnetic_order": "none"}, "run_times": {"this_property": ["Our DFT code, r²SCAN single point with Bader charges (14 atoms, 360 k-points): 20 s on 16 vCPUs (AMD EPYC)."]}}